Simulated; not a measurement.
{"step": "SiH3Cl* → SiH3* + Cl*", "covered_by": "Cl*, 6 in the cell, or 5.7 a nm²", "face": "δ-Ni₂Si(100)", "about": "Part of a network of reactions for the thermal atomic layer deposition of Ni2Si on itself. The slab was cut from the crystal at rev-vdW-DF2's lattice (a = 5.016, b = 3.715, c = 7.040 Å), and is 6.9 Å thick, with its lowest 44% of atoms held and Ni outermost. In rev-vdW-DF2 it had the lowest surface energy, by only 1 to 3%, of 57 endings of 9 low-index faces that aren't polar, each in its smallest cell, at chemical potentials midway between those of the film's equilibria with its two neighbouring solids. In rev-vdW-DF2's tests of this slab with Cl, CO and an adatom, a finer k-mesh than the energies' moved an energy of adsorption by up to 0.007 eV (0.5%), a wider cell (where the site was the same) by 0.009 eV (0.7%), and more held layers by 0.07 eV (5.0%), where the percentages are of those energies' mean size. The film is taken to be this form of the crystal, though it may grow in another, or be amorphous.", "method": "Plane-wave PAW DFT in our DFT code. rev-vdW-DF2 made the structures and vibrations, from starts that learned potentials proposed, and r²SCAN+rVV10, optB88-vdW and RPBE are single points on those structures. optB88-vdW is close kin to rev-vdW-DF2, so their agreement shows little. RPBE has no dispersion, so it binds large fragments too weakly, to the slab and to each other. A star marks what is adsorbed. Energies are electronic, with no zero-point energy unless they say so. PET-MAD ran with D3 dispersion. The slab is Ni48Si24, with its lowest 32 atoms held, in a cell of 1.05 nm² by 22.5 Å, with a dipole correction. Its k-mesh is 2×2 shifted for structures and 3×3 for energies, which are extrapolated from a Gaussian smearing of 0.2 eV. Each energy had a search for lower electronic states. rev-vdW-DF2's also tested for a magnet, and the other methods have spin only where it found one. In a bond or a structure the slab's atoms are marked (s) and the layer's (l), and z is from the slab's highest atom under the layer alone. Atoms count as bonded within 1.22 times the sum of their covalent radii plus 0.1 Å, and hollows of different stacking aren't told apart. Wavenumbers are with the slab held still, so by the reduced mass the stretch of a bond to one of its atoms is too low, by up to about half where that atom is much the lighter. The layer is held still too, so the stretch of a heavy atom's bond to one of its light atoms can be several times too low. The layer's copies are spectators, and whatever the equation names is added to them. Every structure has that same count, which stay whole on the slab but are arranged anew, and its energy is taken against the layer alone, as its own search arranged it, which needn't be the lowest way. What is added can squeeze the spectators into the rest of a small cell, which can cost more than on a wide face at this coverage. Only a metal atom that is added, bare or in a complex, may bond to spectators, and not if one of its ligands is their like. Any other bond to one counts as another species, and so as another step. Whether such a layer would form, or last at a process's temperature, isn't tested here. Each reactant and product is at its lowest found, in a cell of its own with the whole layer. But SiH3Cl* was sought by landing the free molecule, so a lower form may lie behind a barrier. A path may pass through such a form, and the values still count from the given one.", "the_layer_alone_in_rev-vdW-DF2": {"copies_by_their_bonds": {"Cl to 2 Ni": 4, "Cl to 1 Ni and 1 Si": 2}}, "search": "The learned potential PET-MAD began 18 scans and 40 guesses with the bonds half made, tried tops in 64 further arrangements of the spectators, and refined the lowest. DFT tried 1 of its lowest paths, and a lower one may exist. Moves between sites, of the spectators too, are taken to be faster than the step.", "known_errors": ["Against 15 barriers of small molecules on Ru, Rh, Ir and NiAl, derived from measurements (three are those of functionals that match molecular beams, one of them RPBE), the mean absolute error was 0.41 eV (46% of the mean size) in rev-vdW-DF2, 0.50 (55%) in r²SCAN+rVV10, 0.35 (39%) in optB88-vdW and 0.16 (18%) in RPBE. On average rev-vdW-DF2 put the 7 from the gas 0.56 eV (77%) too low, the 5 splittings on the surface 0.29 eV (31%) too low and the 3 recombinations 0.28 eV (22%) too high. In rev-vdW-DF2, 29 differences between them of over 0.2 eV (0.87 on average) were 58% off, and 86% had the right sign. So rev-vdW-DF2 missed our pass mark (0.2 eV and 25%, with differences under 50% off and 85% right in sign). RPBE met it. Trends between faces are barely tested. No measured case had a halogen, a precursor or a large ligand, or was on Mo or a silicide.", "That check is of clean faces. Among spectators only two values were checked, water's binding among O on Ru and CO's barrier to burning among O on Rh (with 0.44 of a layer, against the measured 0.5), and the mean absolute error was 0.18 eV (20% of the mean size) in rev-vdW-DF2, 0.33 (37%) in r²SCAN+rVV10, 0.18 (21%) in optB88-vdW and 0.27 (30%) in RPBE. These are too few for a pass.", "A lower arrangement may exist. A fragment that is no step's reactant has seldom had such a start.", "Of 161 random states and tops on covered faces, a search twice as long from another seed found one lower by over 0.1 eV for 29 (18%), by 1.12 eV at most, and only a higher one for 25. It found one for 1 of the 2 that had none.", "In 14 random cases with no spin in the narrower cells, VASP's r²SCAN+rVV10 gave the saddles' heights over their two ends within 0.008 eV of this program's on average (1.0% of their mean size), and 0.04 eV at worst."], "outcome": "The top is a saddle that was converged on DFT's forces, with a negative curvature along its mode. DFT relaxations from its two sides gave the structures before and after it. Those could stop at 0.05 eV/Å, so either may be a shelf and no true minimum.", "top_above_the_reactants_eV": {"covered": {"rev-vdW-DF2": 0.35, "r²SCAN+rVV10": 0.43, "optB88-vdW": 0.34, "RPBE": 0.55, "range": "0.21 eV, 50% of their mean size (0.09 eV without RPBE)"}, "clean": {"rev-vdW-DF2": 0.6, "r²SCAN+rVV10": 0.62, "optB88-vdW": 0.64, "RPBE": 0.66}}, "top_above_the_free_molecule_eV": {"covered": {"rev-vdW-DF2": -1.06, "r²SCAN+rVV10": -1.31, "optB88-vdW": -0.98, "RPBE": 0.1, "range": "1.41 eV, 163% of their mean size (0.33 eV without RPBE)", "signs": "differ, but only by RPBE's"}, "clean": {"rev-vdW-DF2": -1.24, "r²SCAN+rVV10": -1.5, "optB88-vdW": -1.06, "RPBE": -0.4}}, "top_above_the_products_eV": {"covered": {"rev-vdW-DF2": 0.44, "r²SCAN+rVV10": 0.57, "optB88-vdW": 0.42, "RPBE": 0.4, "range": "0.17 eV, 37% of their mean size (0.15 eV without RPBE)"}, "clean": {"rev-vdW-DF2": 1.16, "r²SCAN+rVV10": 1.32, "optB88-vdW": 1.1, "RPBE": 1.09}}, "reaction_energy_eV": {"covered": {"rev-vdW-DF2": -0.09, "r²SCAN+rVV10": -0.14, "optB88-vdW": -0.08, "RPBE": 0.15, "range": "0.29 eV, 252% of their mean size (0.06 eV without RPBE)", "signs": "differ, but only by RPBE's"}, "clean": {"rev-vdW-DF2": -0.56, "r²SCAN+rVV10": -0.7, "optB88-vdW": -0.46, "RPBE": -0.43}}, "rise_of_the_top_from_the_clean_face_eV": {"rev-vdW-DF2": 0.18, "r²SCAN+rVV10": 0.19, "optB88-vdW": 0.08, "RPBE": 0.5, "range": "0.42 eV, 177% of their mean size (0.11 eV without RPBE)", "signs": "agree"}, "entrance": "PET-MAD pressed the molecule through the layer onto the slab and lifted it off in several ways, and DFT relaxed only the highest point of the lowest one or two, with the height of its centre held and springs that keep its bonds from stretching far, which can raise it. A point whose layer then moved by over 0.8 Å is passed over, so the easiest way in may be lower. It lay 2.5 Å from the slab, and at -0.40 eV against the free molecule in rev-vdW-DF2. So no clear barrier over the gas was seen, but the potential may hide one further in. In rev-vdW-DF2 it takes 0.5 eV/Å to hold it there, so it's on a steep slope, and the top lies elsewhere.", "rates": {"about": "By transition-state theory, at kT/h over the highest in free energy of the top and the two sides, with no tunnelling, diffusion or count of equivalent paths. Where two fragments meet, a constant is per site, and is to be multiplied by both coverages. The adsorbate's atoms vibrate harmonically on a rigid slab, with imaginary modes and those under 50 cm⁻¹ raised to that, which understates the entropy of what is loosely bound. They leave out the layer's own vibrations and the entropy of its arrangements.", "°C": [200, 300, 400], "forward": {"rev-vdW-DF2_zero_point_change_to_the_top_eV": 0.0, "rev-vdW-DF2_prefactor_over_the_top_at_300_°C_per_s": "2.7e+12", "log10_rate_constant_per_s": {"rev-vdW-DF2": [8.6, 9.3, 9.8], "r²SCAN+rVV10": [7.8, 8.6, 9.2], "optB88-vdW": [8.7, 9.4, 9.9], "RPBE": [6.5, 7.5, 8.3], "range": [2.2, 1.9, 1.6], "range_without_RPBE": [0.9, 0.8, 0.7]}}, "backward": {"rev-vdW-DF2_zero_point_change_to_the_top_eV": 0.01, "rev-vdW-DF2_prefactor_over_the_top_at_300_°C_per_s": "3.7e+12", "log10_rate_constant_per_s": {"rev-vdW-DF2": [7.8, 8.6, 9.2], "r²SCAN+rVV10": [6.4, 7.5, 8.2], "optB88-vdW": [8.0, 8.8, 9.4], "RPBE": [8.2, 9.0, 9.5], "range": [1.8, 1.5, 1.3], "range_without_RPBE": [1.6, 1.3, 1.2]}}, "from_the_gas": {"about": "Of an ideal gas that is trapped at every collision, and then either leaves or takes this step, on 15 sites a nm². It assumes a free way to where the path begins, which may be a ready hole in the layer, so the real chance may be orders of magnitude lower.", "collisions_per_site_and_s_at_10_Pa": [9900.0, 9000.0, 8300.0], "log10_chance_per_collision_if_the_way_in_is_free": {"rev-vdW-DF2": [0.0, 0.0, 0.0], "r²SCAN+rVV10": [0.0, 0.0, 0.0], "optB88-vdW": [0.0, 0.0, 0.0], "RPBE": [-5.8, -5.4, -5.2], "range": [5.8, 5.4, 5.2], "range_without_RPBE": [0.0, 0.0, 0.0]}}}, "in_rev-vdW-DF2": {"apart": {"SiH3Cl*": "Si to 2 Ni; H to 1 Ni (×2)", "Cl*": "Cl to 2 Ni", "SiH3*": "Si to 2 Ni; H to 1 Ni"}, "along_the_path": {"before": {"eV_against_the_top_on_the_structures_mesh": -0.07, "parting_Si1–Cl5_Å": 2.28, "bonded": "Si to 2 Ni; H to 1 Ni; Cl to 1 Ni"}, "top": {"eV_against_the_top_on_the_structures_mesh": 0.0, "parting_Si1–Cl5_Å": 2.69, "bonded": "Si to 2 Ni; H to 1 Ni; Cl to 1 Ni"}, "after": {"eV_against_the_top_on_the_structures_mesh": -0.08, "parting_Si1–Cl5_Å": 3.11, "bonded": "Si to 2 Ni; H to 1 Ni; Cl to 1 Ni and 1 Si"}}, "at_the_top": {"bonds_to_the_slab_Å": {"Si1–Ni(s)": [2.26, 2.36], "H4–Ni(s)": [1.58], "Cl5–Ni(s)": [2.21]}, "own_bonds_Å": {"Si1–H2": 1.48, "Si1–H3": 1.48, "Si1–H4": 1.66, "Si1–Cl5": 2.69}, "bader_charge_e": -0.08, "bader_charges_e": {"Si1": 2.09, "H2": -0.61, "H3": -0.61, "H4": -0.47, "Cl5": -0.47}, "work_function_eV": {"the_layer_alone": 5.86, "with_it": 5.68}, "wavenumbers_cm-1": "75i 76 125 186 270 288 310 490 661 696 878 1289 1583 2189 2214", "to_the_nearest_spectators_Å": ["H4–Cl(l) 2.55", "H2–Cl(l) 2.82", "H3–Cl(l) 2.82"], "structure_Å": "Si1 0.00 0.00 1.63; H2 0.91 -0.83 2.45; H3 -0.88 0.87 2.45; H4 1.06 1.12 1.01; Cl5 -1.85 -1.95 1.72; Ni(s) 0.73 0.76 -0.49; Ni(s) -0.99 -1.05 -0.11; Cl(l) 2.80 2.95 1.42; Cl(l) 3.07 -2.37 1.47; Cl(l) -2.53 2.94 1.47"}}, "doubts": ["Some of these results are doubtful; see the notes after them."], "notes_on_the_results": {"doubts": ["On PET-MAD 8 of 40 starts of SiH3Cl* on the clean face broke up, so it may split as it lands. Its state is only the lowest that stayed whole."]}, "run_times": ["a search for a fragment's layers with the learned potential PET-MAD (86 atoms): 2,637 s on 16 vCPUs (AMD EPYC).", "anneals by molecular dynamics, and relaxations with a learned potential, and not DFT (78 atoms): 63 s on one shared H100.", "relaxations with a learned potential, and not DFT (78 atoms): 1 s on one shared H100.", "rev-vdW-DF2 relaxation of a slab in our DFT code, 4 runs (78 atoms): 54 to 76 s each on 16 vCPUs (AMD EPYC).", "rev-vdW-DF2 single point on a slab in our DFT code, with a search for lower electronic states, 3 runs (78 to 83 atoms): 32 to 343 s each on 16 vCPUs (AMD EPYC, Intel Xeon).", "a search for a fragment's poses with the learned potential PET-MAD (77 atoms): 383 s on 16 vCPUs (AMD EPYC).", "a search for a step's saddles with the learned potential PET-MAD, 2 runs (77 to 83 atoms): 910 to 1,248 s each on 16 vCPUs (AMD EPYC).", "a search for a fragment's poses among spectators with the learned potential PET-MAD (83 atoms): 848 s on 16 vCPUs (Intel Xeon).", "rev-vdW-DF2 search for a saddle and its ends in our DFT code, with the learned potential PET-MAD choosing the steps (83 atoms): 195 s on 16 vCPUs (AMD EPYC).", "r²SCAN+rVV10 single point on a slab in our DFT code, with a search for lower electronic states, 2 runs (78 to 83 atoms): 145 to 183 s each on 16 vCPUs (AMD EPYC).", "optB88-vdW single point on a slab in our DFT code, with a search for lower electronic states, 2 runs (78 to 83 atoms): 41 to 61 s each on 16 vCPUs (AMD EPYC, Intel Xeon).", "RPBE single point on a slab in our DFT code, with a search for lower electronic states, 2 runs (78 to 83 atoms): 54 to 85 s each on 16 vCPUs (AMD EPYC, Intel Xeon).", "rev-vdW-DF2 force constants of an adsorbate by finite differences in our DFT code (83 atoms): 379 s on 16 vCPUs (AMD EPYC)."]}